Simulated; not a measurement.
{"formula": "UH4C8O6", "space_group": "P-1", "property": "one free layer's structure and bands, and the energy to peel it off the crystal", "method": {"name": "r²SCAN+rVV10, with HSE06 for the gap that is marked so", "program": "dft", "known_error": "In our tests its exfoliation energies lay within the wide scatter of measurements for three crystals and 35% under the one measurement for a fourth, the gaps of 11 monolayers were on average a fifth narrower than tunnelling spectra give on a substrate (which itself narrows them), and the ionisation energies of three dichalcogenides were within 0.15 eV of the usual values on a substrate, so that with the narrow gaps their affinities came out 0.4 to 0.6 eV too large, while wide-gap BN's ionisation energy was 1.5 eV too small. Those tests were all without HSE06."}, "notes": ["Here k is in the reciprocal vectors of the layer's cell.", "The layer's other figures leave out spin–orbit coupling.", "The shortest contact between the crystal's layers is H–O.", "The layer was relaxed with about 14 Å of vacuum between its images, keeping its symmetry, and wasn't tested for distortions or unstable vibrations. Its cell is converged to about 0.3% by its stress, with any steps made between relaxations in fixed cells.", "The space group and the ground state are the bulk crystal's, as are the sizes of the errors in the later notes, though their warnings about the method hold for the layer too.", "The remaining notes are on the crystal's structure and ground state.", "The gap in r²SCAN+rVV10 is typically 20 to 30% too narrow, by our tests.", "With spin–orbit coupling a gap in r²SCAN+rVV10 is usually too narrow, so it needn't be nearer the real one than the gap without."], "caution": "Some of these results are doubtful; see the notes after them.", "values": {"exfoliation_energy_meV_per_Å2": 15.6, "exfoliation_energy_meV_per_atom": 41, "layer_band_gap_eV": 2.6, "layer_gap_is_direct": true, "layer_valence_top_at": "k = (0.5, −0.5)", "layer_conduction_bottom_at": "k = (0.5, −0.5)", "layer_band_gap_hse06_eV": 3.76, "layer_band_gap_with_spin_orbit_eV": 2.43, "layer_ionisation_energy_eV": 7.35, "layer_electron_affinity_eV": 4.75, "layer_magnetic_order": "none", "layer_thickness_between_outermost_nuclei_Å": 3.35, "layer_strain_when_freed_percent": {"least": -0.6, "greatest": 1.7}, "layer_spacing_in_the_crystal_Å": 4.34, "shortest_contact_between_layers_Å": 2.31}, "structure": {"free_layer": {"layer_group_in_its_standard_setting": "p-1", "cell": {"a": 5.02, "b": 10.171, "gamma": 97.19}, "columns": ["element", "x", "y", "height_Å"], "atoms": [["U", 0.0, 0.0, 0.0], ["H", 0.8042, 0.652, -1.416], ["H", 0.8559, 0.4116, -1.315], ["H", 0.1441, 0.5884, 1.315], ["H", 0.1958, 0.348, 1.416], ["C", 0.6728, 0.5848, -0.798], ["C", 0.7016, 0.4514, -0.743], ["C", 0.4393, 0.7769, -0.116], ["C", 0.471, 0.6337, -0.056], ["C", 0.529, 0.3663, 0.056], ["C", 0.5607, 0.2231, 0.116], ["C", 0.2984, 0.5486, 0.743], ["C", 0.3272, 0.4152, 0.798], ["O", 0.1101, 0.0127, -1.677], ["O", 0.6288, 0.8562, -0.605], ["O", 0.7759, 0.1867, -0.315], ["O", 0.2241, 0.8133, 0.315], ["O", 0.3712, 0.1438, 0.605], ["O", 0.8899, 0.9873, 1.677]], "relaxed_in": "r²SCAN+rVV10"}, "bulk_crystal": {"cell": {"a": 5.04, "b": 5.535, "c": 8.326, "alpha": 90.61, "beta": 86.69, "gamma": 69.89}, "sites": [["U", "1a", 0, 0, 0], ["H", "2i", 0.2189, 0.2105, 0.4947], ["H", "2i", 0.285, 0.4395, 0.2493], ["C", "2i", 0.3413, 0.3374, 0.4958], ["C", "2i", 0.3772, 0.4661, 0.3594], ["C", "2i", 0.4235, 0.237, 0.7838], ["C", "2i", 0.4642, 0.371, 0.6366], ["O", "2i", 0.0092, 0.7335, 0.8762], ["O", "2i", 0.238, 0.1309, 0.789], ["O", "2i", 0.4226, 0.7674, 0.1]], "relaxed_in": "r²SCAN+rVV10", "starting_structure": "a measured one from the Crystallography Open Database"}}, "ground_state": {"method": "r²SCAN+rVV10", "program": "dft", "energy_above_hull_meV_per_atom": 165, "magnetic_order": "none"}, "notes_on_the_results": {"notes": ["Where the edges lie is less sure than the gap, since other valleys may come close.", "In HSE06, by the DFT code, at the same positions and without spin–orbit coupling, the layer's gap is 3.76 eV, direct or nearly so. Spin–orbit coupling, which is left out, may narrow this gap, as it does those of UO₃'s forms by 0.4 to 1.0 eV (Wei et al., 2025). Without it, HSE06's gaps for four of those are 0.3 to 1.3 eV wider than the measured ones. A uranyl group also absorbs light from about 2.5 eV (Skrodzki et al., 2018, Sci. Rep. 8, 11629), by an excitation within the group, which a band gap leaves out. The crystal's gap in HSE06 is 3.26 eV.", "In the DFT code's r²SCAN+rVV10, the layer's gap is 2.43 eV with spin–orbit coupling and 2.60 eV without."]}, "run_times": {"this_property": ["r²SCAN+rVV10 single point, 12 runs (19 atoms): from 9 s (105 k-points) to 25 s (15 k-points, cell with vacuum) on 16 vCPUs (AMD EPYC), summing to 2.7 min.", "r²SCAN+rVV10 single point (19 atoms, 8 k-points, cell with vacuum): 52 s on 4 vCPUs (AMD EPYC).", "r²SCAN+rVV10 relaxation in a fixed cell, 8 runs (19 atoms): from 60 s (15 k-points, cell with vacuum, 5 steps) to 1.9 min (15 k-points, cell with vacuum, 10 steps) on 16 vCPUs (AMD EPYC), summing to 11 min.", "r²SCAN+rVV10 single point with band energies, 4 runs (19 atoms, cell with vacuum): from 24 s (12 k-points, bands at 16 k-points) to 27 s (12 k-points, bands at 37 k-points) on 16 vCPUs (AMD EPYC), summing to 1.7 min.", "HSE06 single point with band energies (19 atoms, 8 k-points, bands at 3 k-points, cell with vacuum): 2.9 min on 32 vCPUs (AMD EPYC).", "HSE06 single point with band energies (19 atoms, 48 k-points, bands at 3 k-points): 1.8 min on 16 vCPUs (AMD EPYC).", "r²SCAN+rVV10+SOC single point with band energies, 2 runs (19 atoms, 8 k-points, cell with vacuum): 58 s (bands at 11 k-points) and 2.8 min (with a search for the band edges over many further k-points) on 16 vCPUs (AMD EPYC).", "Together these used 7.1 vCPU-hours."]}}